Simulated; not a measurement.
{"formula": "Pt6AuZn5", "space_group": "Immm", "property": "optical response and colour of a metal", "method": {"name": "r²SCAN", "program": "dft", "known_error": "In our tests on 21 metals, its reflectance near 633 nm missed the measured one by 4 percentage points in the median, but by 19 to 28 in copper, TiN and AuAl₂, and in an earlier test by 38 in VN."}, "notes": ["The spectrum is that of independent particles, without local fields or spin–orbit coupling. The free electrons' damping isn't calculated, but taken as 0.1 eV. The transitions between bands are smeared by 0.1 eV, and their lifetimes, which would smooth peaks and dips, are left out.", "A reflectance is a flat surface's at normal incidence, and the colour is that of its mirror reflection in daylight. They and ε are means over polarisations. The film is free-standing and has that mean ε, and the sunlight is AM1.5G. The sphere is far smaller than the wavelength, and a value for a range is a mean over photon energy.", "The lowest plasmon is taken as the first energy at which ε₁ rises through zero with an ε₂ under 2, or under 5 if that zero is sharp."], "structure": {"cell": {"a": 4.05, "b": 7.166, "c": 12.029}, "sites": [["Pt", "4g", 0, 0.2716, 0], ["Pt", "8l", 0, 0.2359, 0.3301], ["Au", "2b", 0, 0.5, 0.5], ["Zn", "2c", 0.5, 0.5, 0], ["Zn", "4i", 0, 0, 0.1588], ["Zn", "4j", 0.5, 0, 0.3265]], "relaxed_in": "r²SCAN", "starting_structure": "a calculated one from the Alexandria database"}, "values": {"unscreened_plasma_energy_of_free_electrons_eV": 6.32, "least_unscreened_plasma_energy_over_polarisations_eV": 5.63, "polarisation_of_plasmon_and_onset": "along b", "lowest_plasmon_eV": null, "interband_onset_eV": null, "reflectance_percent": {"450 nm": 52, "550 nm": 57, "633 nm": 59, "650 nm": 59}, "permittivity_at_633_nm": {"ε1": -4.6, "ε2": 17}, "interband_ε2": {"0.5 eV": 61, "0.75 eV": 34, "1 eV": 18, "1.25 eV": 16, "1.5 eV": 16, "2 eV": 17, "3 eV": 11, "5 eV": 6.7}, "plasmonic_quality_−ε1/ε2_at_633_nm": 0.27, "colour_CIELAB": {"L*": 80, "a*": 0, "b*": 4, "C*": 4}, "sunlight_absorbed_by_an_opaque_piece_percent": 35, "daylight_through_a_10_nm_film_percent": 27, "width_of_hyperbolic_range_eV": 0.0, "absorption_of_a_small_sphere_in_water_um2_per_um3": {"400 to 700 nm": 19, "700 to 1350 nm": 5.6}, "mean_interband_ε2_from_800_to_2500_nm": 26}, "ground_state": {"method": "r²SCAN", "program": "dft", "energy_above_hull_meV_per_atom": 11, "magnetic_order": "none"}, "notes_on_the_results": {"notes": ["The free electrons' plasma energy is 6.32 eV (5.6 along a, 7.2 along b and 6.0 along c). The plasmon is given for light polarised along b, where the crystal conducts best. That polarisation's ε₁ first rises through zero at 4.69 eV, but with an ε₂ of 5.4 that is too damped to count as a plasmon. That polarisation has no plasmon up to 24 eV.", "For light polarised along b, the ε₂ of the transitions between bands is already over 1 at 0.3 eV, the lowest energy that is looked at, so no onset is given.", "At 633 nm, by axis, ε is −1.4 + 19i along a, −12 + 13i along b and −0.91 + 20i along c. Depending on the polarisation, it reflects 54% along a, 69% along b and 54% along c, a contrast of 14 points by the unrounded values.", "The absorption of a small sphere of it in water has no strong, clear peak between 0.5 and 5 eV, but rises to 58 μm² per μm³ by 5 eV. The sphere's plasmon needs ε₁ near −3.5 and a small ε₂.", "From 4.36 eV to 4.69 eV, ε₁ is negative for one polarisation and positive for another, and that is the widest of several such stretches. But to count as hyperbolic it has to be larger in size than ε₂ in both, and no such range is 0.05 eV wide. Within that stretch it comes nearest at 4.58 eV, where ε is 0.47 + 7.4i along a, −0.36 + 5.5i along b and 0.37 + 7.1i along c."]}, "run_times": {"this_property": ["r²SCAN single point with independent-particle optics (12 atoms, 324 k-points, 162-point k-mesh for the optics, 179 bands, k·p interpolation between the k-points): 2.9 min on 4 vCPUs (AMD EPYC)."]}}